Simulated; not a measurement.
{"formula": "LuP3O9", "space_group": "Cc", "property": "lattice thermal conductivity", "of": {"temperature_K": 300}, "method": {"name": "the phonons' Boltzmann equation with three-phonon, four-phonon and isotope scattering, and wave-like tunnelling between branches, on forces from r²SCAN", "program": "The DFT code, and phono3py 4.13, with our own scripts for the force constants, the four-phonon rates and the isotopes' scattering", "known_error": "In our test of r²SCAN near 300 K on 44 crystals that are bonded in three dimensions, it lay typically 13% above single crystals' measured values and 50% above polycrystals', and one in ten was off by a factor of 2. Our first tests had four-phonon rates from the quartic constants alone. With this record's method, on r²SCAN's or r²SCAN+rVV10's forces from the DFT code, 68 crystals' conductivities near 300 K lay a median of 12% above their measured values, and missed them by a factor of 1.3 on average. Most of those have no molecular ion."}, "notes": ["The crystal is taken as perfectly ordered, and any mixing of its elements on one kind of site, as in a solid solution, would usually lower the conductivity, and greatly if their masses differ widely.", "The conductivity is a mean over directions, for the perfect lattice as it is at 0 K, whether or not that survives to this temperature.", "The force constants were fitted to the forces in 142 randomly displaced supercells, with Born charges found by perturbation theory with r²SCAN.", "The strongest bonds set the cubic forces' share, which says little of a loosely held atom.", "The carriers' medians are weighted by the heat that each mode carries, and that of the free path needn't be the product of the other two. These medians follow whichever modes still carry the heat, so more scattering can raise them.", "Branches are counted from the lowest at each wavevector.", "The phonons' mesh has 210 wavevectors, and a listed mode's share of the heat is that of all its equivalent wavevectors together. The modes nearest Γ also stand for the longer waves that the mesh misses, so their shares, and those of the lowest frequencies, depend on the mesh.", "Tunnelling between branches is in the conductivity, and is left out of the shares of the heat and of the medians.", "An element's sites are numbered in the order in which the structure lists them.", "Wavevectors q are in the reciprocal axes of the conventional cell.", "The remaining notes are on the crystal's structure and ground state.", "The gap in r²SCAN is typically 20 to 30% too narrow, by our tests."], "caution": "The crystal's structure or ground state is in some doubt; see the notes after the results.", "values": {"conductivity_W_per_m_K": 1.2, "conductivity_by_axis_W_per_m_K": {"a": 1.3, "b": 1.1, "c": 1.4}, "principal_conductivities_W_per_m_K": [0.96, 1.1, 1.4], "isotopically_pure_conductivity_W_per_m_K": 1.2, "conductivity_in_100_nm_grains_W_per_m_K": 1.0, "conductivity_by_axis_within_one_100_nm_grain_W_per_m_K": {"a": 1.1, "b": 0.99, "c": 1.2}, "frequency_below_which_heat_is_carried_in_100_nm_grains_cm-1": {"50%": 46, "90%": 427}, "percent_of_heat_by_the_lowest_three_branches_in_100_nm_grains": 60, "lattice_thermal_diffusivity_mm2_per_s": 0.65, "isochoric_heat_capacity_MJ_per_m3_K": 1.83, "heat_carriers": {"median_free_path_nm": null, "median_speed_km_per_s": 2.1, "median_lifetime_ps": null, "percent_of_heat_capacity_that_carries_half_the_heat": null}, "frequency_below_which_heat_is_carried_cm-1": {"50%": 43, "90%": 406}, "percent_of_heat_by_frequency_cm-1": {"0 to 100": 79, "100 to 200": 7, "200 to 300": 2, "300 to 400": 2, "400 to 500": 4, "500 to 600": 1, "over 600": 5}, "percent_of_heat_by_branch": {"1": 26, "2": 22, "3": 18, "4": 3, "5": 3, "6": 2, "7 to 78": 25}, "modes_that_carry_the_most_heat": [{"branch": 3, "at": "q = (1/3, 0, −1/5)", "equivalent_wavevectors": 2, "frequency_cm-1": 43, "speed_km_per_s": 4.3, "lifetime_ps": null, "percent_of_heat": null}, {"branch": 3, "at": "q = (0, 0, 1/5)", "equivalent_wavevectors": 2, "frequency_cm-1": 33, "speed_km_per_s": 3.8, "lifetime_ps": null, "percent_of_heat": null}, {"branch": 2, "at": "q = (0, 1/7, 0)", "equivalent_wavevectors": 2, "frequency_cm-1": 25, "speed_km_per_s": 3.3, "lifetime_ps": null, "percent_of_heat": null}, {"branch": 1, "at": "q = (0, 1/7, 0)", "equivalent_wavevectors": 2, "frequency_cm-1": 21, "speed_km_per_s": 2.9, "lifetime_ps": null, "percent_of_heat": null}, {"branch": 1, "at": "q = (1/3, 0, −1/5)", "equivalent_wavevectors": 2, "frequency_cm-1": 20, "speed_km_per_s": 2.2, "lifetime_ps": null, "percent_of_heat": null}, {"branch": 1, "at": "q = (0, 0, 1/5)", "equivalent_wavevectors": 2, "frequency_cm-1": 23, "speed_km_per_s": 2.8, "lifetime_ps": null, "percent_of_heat": null}, {"branch": 2, "at": "q = (0, 1/7, 1/5)", "equivalent_wavevectors": 4, "frequency_cm-1": 31, "speed_km_per_s": 2.9, "lifetime_ps": null, "percent_of_heat": null}, {"branch": 2, "at": "q = (1/3, 1/7, −1/5)", "equivalent_wavevectors": 4, "frequency_cm-1": 31, "speed_km_per_s": 2.7, "lifetime_ps": null, "percent_of_heat": null}], "heat_capacity_weighted_anharmonic_linewidth_percent_of_frequency": 3.0, "cubic_forces_at_classical_thermal_displacements_percent_of_harmonic": 13, "four_phonon_percent_of_heat_carrying_phonons_scattering": 15, "tunnelling_percent_of_conductivity": 26}, "structure": {"cell": {"a": 14.032, "b": 6.687, "c": 9.972, "beta": 127.51}, "sites": [["Lu", "4a", 0, 0.2338, 0], ["P", "4a", 0.1499, 0.4129, 0.8336], ["P", "4a", 0.2574, 0.0778, 0.773], ["P", "4a", 0.3497, 0.3951, 0.6651], ["O", "4a", 0.0626, 0.3226, 0.8542], ["O", "4a", 0.1024, 0.4863, 0.1709], ["O", "4a", 0.1359, -0.0075, 0.1275], ["O", "4a", 0.2291, 0.4289, 0.4798], ["O", "4a", 0.2476, 0.2489, 0.876], ["O", "4a", 0.3213, 0.1828, 0.7037], ["O", "4a", 0.3441, 0.0718, 0.3988], ["O", "4a", 0.3633, 0.4531, 0.285], ["O", "4a", 0.4524, 0.3716, 0.6594]], "relaxed_in": "r²SCAN", "starting_structure": "a calculated one from the Materials Project"}, "ground_state": {"method": "r²SCAN", "program": "dft", "energy_above_hull_meV_per_atom": 11, "magnetic_order": "none"}, "notes_on_the_results": {"notes": ["The isotopes' scattering is by Tamura's formula, with each atom's density of modes from our own sum over 12,820 wavevectors, in place of phono3py's widths.", "The four-phonon rates are our own sum of the golden rule. Beside the quartic constants, their amplitude has the cubic ones in second order, which cancel much of the quartic term where stiff bonds swing.", "Resonances, which the three-phonon rates already count, are subtracted from the four-phonon ones, and a rate that then falls below zero is set to zero.", "The direction of the lowest principal value lies 18° from the normal to b and c.", "The conductivity along a may not be converged, since the mesh of phonons has no more wavevectors along a than the coarser one that checks it.", "In a piezoelectric crystal single modes' lifetimes are sensitive to the dynamical quadrupoles, which are left out. So the listed modes have no lifetimes or shares of the heat, and only the speed is given for the carriers.", "The conductivity would be 13% higher without four-phonon scattering, and unchanged in the relaxation-time approximation.", "Our own correction for the longest sound waves, which phono3py's mesh samples poorly, gives 13% of the conductivity.", "The grains' walls are taken to scatter every phonon. The conductivity in grains includes 0.31 W/(m K) of tunnelling, which was calculated again with the walls' scattering added to the modes' widths. The values by axis within one grain include tunnelling.", "Tunnelling isn't calculated again for the mean values without four-phonon scattering and with one isotope of each element, but is held at 0.31 W/(m K).", "By the fitted force constants, the lowest optical mode at Γ is 61 cm⁻¹, with 65% of its kinetic energy on O (23% on O4 and 12% on O9) and 28% on Lu; and the lowest mode of the waves that double the cell, at q = (1, 0, 1/2), is 43 cm⁻¹, with 45% of its kinetic energy on O, 43% on Lu and 13% on P. A mode can be low because its atoms are heavy, so these shares needn't show which atom is held most loosely.", "A separate calculation of its harmonic spectrum, by frozen waves, found no imaginary mode at its own wavevectors.", "The remaining notes are on the crystal's structure and ground state.", "The crystal lies 11 meV per atom above another structure of this formula, one from the Materials Project in space group P2_1/m."]}, "run_times": {"this_property": ["Drawing of randomly displaced supercells: 4 s on 4 vCPUs (AMD EPYC).", "r²SCAN single point, 144 runs: from 6 s (78 atoms, 4 k-points) to 49 s (130 atoms, 6 k-points) on 16 vCPUs (Intel Xeon), summing to 44 min.", "r²SCAN single point, 2 runs (78 atoms, 2 k-points): 23 to 26 s each on 4 vCPUs (Intel Xeon).", "r²SCAN DFPT permittivity and Born charges with their ground state (26 atoms, 30 k-points, further k-points of its own for the field's response): 70 s on 16 vCPUs (Intel Xeon).", "phono3py and our own script, phonon Boltzmann transport with three-phonon scattering and randomly sampled four-phonon processes, after a fit of force constants to given forces (26 atoms, 210 three-phonon q-points): 40 min on 16 vCPUs (AMD EPYC).", "Together these used 23 vCPU-hours."]}}